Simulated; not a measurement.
{"formula": "SrMgRh4", "space_group": "F-43m", "property": "plasma frequency and Fermi velocity", "method": {"name": "r²SCAN", "program": "The DFT code and BoltzTraP2 26.3.1", "known_error": "In our tests on 28 metals, its plasma frequencies missed the measured ones by 13% in the median and were mostly too high, most of all in the magnets Fe and FeSn, at 1.7 and 2.6 times the measured."}, "notes": ["BoltzTraP2 interpolated the bands from 73 irreducible k-points. The sums over the Fermi surface are at 300 K, without spin–orbit coupling. The plasma frequency is Drude's, unscreened. All electrons are taken to have one mean free path λ, which isn't calculated. Correlations that make electrons heavier are left out."], "structure": {"cell": {"a": 7.484}, "sites": [["Sr", "4a", 0, 0, 0], ["Mg", "4c", 0.25, 0.25, 0.25], ["Rh", "16e", 0.6244, 0.6244, 0.6244]], "relaxed_in": "r²SCAN", "starting_structure": "a calculated one from the Alexandria database"}, "values": {"plasma_frequency_eV": 4.79, "rms_fermi_velocity_1e5_m_per_s": 3.69, "resistivity_times_mean_free_path_1e-16_ohm_m2": 9.18}, "ground_state": {"method": "r²SCAN", "program": "dft", "energy_above_hull_meV_per_atom": 94, "magnetic_order": "none"}, "notes_on_the_results": {"notes": ["On their own k-mesh, these sums have 1.13 states per eV and atom at the Fermi level."]}, "run_times": {"this_property": ["r²SCAN single point with band energies, 3 runs (6 atoms, 432 k-points): from 8 s (bands at 35 k-points) to 31 s (bands at 320 k-points) on 4 vCPUs, summing to 48 s.", "BoltzTraP2, band interpolation and Boltzmann transport, 2 runs (6 atoms, 12 bands): 18 s (35 irreducible k-points) and 19 s (73 irreducible k-points) on 4 vCPUs (Intel Xeon).", "Together these used 5.7 vCPU-minutes."]}}